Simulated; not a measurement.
{"formula": "Rb2KCrF6", "space_group": "Fm-3m", "property": "electric field gradients and quadrupole couplings", "method": {"name": "r²SCAN+U (U = 1 eV on Cr)", "program": "dft", "known_error": "In our tests on 74 crystals, none a known magnet or with a U, 83 quadrupole couplings lay typically 10% from the measured ones, but small ones can be far off, and in four salts with nearly degenerate d orbitals Fe's Mössbauer splittings were mostly 1.6 to 3 times too large."}, "notes": ["The gradients are for atoms at rest. Vzz is the tensor's principal value of largest size.", "The gradients are those of the magnetic state, whose order, uneven filling of the orbitals or slight distortion can give a site a gradient or an asymmetry that the structure's symmetry forbids. Where it makes a site's atoms differ, the largest is given.", "The remaining notes are on the crystal's structure and ground state.", "In our tests on five chlorides and bromides, the gap in r²SCAN with a U was up to 1.5 eV too narrow. We have tested no fluoride, whose gap may be several eV too narrow.", "r²SCAN+U can choose the wrong magnetic order, or give one to a crystal that really has none."], "caution": "The crystal's structure or ground state is in some doubt; see the notes after the results.", "structure": {"cell": {"a": 8.814}, "sites": [["Rb", "8c", 0.25, 0.25, 0.25], ["K", "4a", 0, 0, 0], ["Cr", "4b", 0.5, 0.5, 0.5], ["F", "24e", 0.2829, 0, 0]], "relaxed_in": "r²SCAN+U (U = 1 eV on Cr)", "starting_structure": "a measured one from the Crystallography Open Database"}, "values": {"sites": {"Rb": {"Vzz_1e21_V_per_m2": 0.0}, "K": {"Vzz_1e21_V_per_m2": 0.0}, "Cr": {"Vzz_1e21_V_per_m2": 0.0}, "F": {"Vzz_1e21_V_per_m2": 6.74, "asymmetry": 0.0, "Vzz_axis": "along ⟨100⟩ (towards a neighbouring Cr)"}}}, "ground_state": {"method": "r²SCAN+U", "program": "dft", "energy_above_hull_meV_per_atom": 0, "magnetic_order": "ferromagnetic", "kind_of_order_is_decided_in_this_method": false}, "notes_on_the_results": {"notes": ["Among the atoms of F, Vzz lies along 3 different directions.", "By Löwdin's projections, F's p orbital along the axis of Vzz holds 1.84 electrons, and the two across it 1.95 each on average. These counts move charge from anions to cations, so they compare only between sites with like neighbours, and to about 0.03 electron. In our tests an imbalance of under 0.2 electron followed the gradient poorly.", "The remaining notes are on the crystal's structure and ground state.", "The magnetic order is undecided, since the lowest states are too close to rank with confidence."]}, "run_times": {"this_property": ["r²SCAN+U single point with electric field gradients (10 atoms, 6×6×6 k-mesh, spin-polarised): 12 s on 4 vCPUs (AMD EPYC).", "r²SCAN+U single point (10 atoms, 6×6×6 k-mesh, spin-polarised): 13 s on 4 vCPUs (AMD EPYC).", "Together these used 1.7 vCPU-minutes."]}}